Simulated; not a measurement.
{"film": "amorphous In–Ga–Zn oxide (In:Ga:Zn = 1:1:2)", "defect": "one added H", "method": "Plane-wave PAW DFT in VASP 6.6.1, with the potentials In_d, Ga_d_GW, Zn, O and H, at 450 eV, in a periodic amorphous cell of about 72 metal atoms, made self-consistent at the one k-point (¼, ¼, ¼). Each run begins with a rough one in PBEsol, which in a charged cell gives a BRMIX warning, as it starts from neutral atoms. Every run is a single point at a structure that r²SCAN relaxed in our DFT code, in a cell that a learned potential had quenched. A defect's structure is a minimum from a search about one site. It needn't be the lowest there, nor its charge the stable one. The cell has one defect for about 100 O, and a uniform background cancels any charge. Its O are matched to the perfect film's by the least movement, which also names any vacant site, and a distance from the defect is from the nearest of that site and its H. r²SCAN and LAK are meta-GGAs, and HSE06 is a screened hybrid. A shift is a core electron's binding energy, as XPS sees it, less its element's mean in the perfect cell. An initial-state shift has no hole, and is that of the depth of r²SCAN's 1s level, for the metals too. A shift with the hole comes from the cost in total energy of taking an electron from one atom's O 1s, In 3d, Ga 2p or Zn 2p shell and out of the cell, while the valence electrons relax, without spin, and the atoms and the other core electrons are held. That cost less the 1s level's depth is set against its mean over eight O, or two atoms of that metal, drawn at random from the perfect cell, and the difference is added to the initial-state shift. A defect's cell is aligned with the perfect one on the levels of the half of the atoms that lie furthest from the defect. The atoms described are any hydroxyl's O, the nearest metal to any H on metal and, where electrons are trapped, the nearby metal or pair of metals whose spheres gain most s electrons in r²SCAN. Beside an H, those must also match the metals that hold the electrons in our DFT code. If that leaves no O or no metal, the most changed one is added, which is that within 4 Å whose 1s level the defect moves most, up or down. In, Ga and Zn count as bonded to O within 2.65, 2.35 and 2.5 Å, and to H within 2.45, 2.2 and 2.25, and H to O within 1.3.", "film's_making": "The film is modelled by 8 cubic, periodic and stoichiometric cells of 162 atoms, with no surface and no hydrogen of their own. A learned potential cooled each from a melt, at 30 K/ps from 1,900 to 700 K, at no pressure. Most compositions were cooled more slowly, but those like this one then tend to crystallise. r²SCAN relaxed the cells to zero pressure, though a cube keeps a shear stress of about 1 GPa, and aged them: it put a vacancy (neutral, and +2) or a proton at each O, or a hydride beside each metal atom, relaxed, undid that and relaxed again, and kept any form that was over 0.04 eV lower with no O–O or metal–metal bond. A wider search can still find lower ones. A sputtered or ALD film isn't made so, and its structure may differ.", "known_errors": "An initial-state shift can have the wrong sign beside a defect: in our first 450 or so defects, r²SCAN's hole added 0.4 to 1.0 eV at a hydroxyl, and took 0.3 to 1.0 eV from a metal with trapped electrons, 0.2 ± 0.1 from a hydride's metal and 0.1 ± 0.2 from an O beside a vacancy. Beside a charged defect that was alone, with no free carriers, the shifts would be roughly 0.2 eV higher for each positive charge and lower for each negative one, which can be 100% of them, and that isn't added. The few drawn atoms leave the zero of the shifts with a hole unsure by about 0.04 eV, or 8% of a shift of 0.5 eV. In five defects' cells, a cutoff of 600 eV or four k-points moved r²SCAN's shifts by at most 0.01 eV, or 2% of their mean size. Between gases, such shifts were within about 5% of those of PySCF with all electrons, though each metal had only two or three gases. No larger cell was tried, and no second code has repeated a film.", "lab_check": "Against hydroxyls' measured O 1s shifts in eight crystalline hydroxides and oxyhydroxides, r²SCAN's were 14% (0.16 eV) off on average, mostly too small, which passes our bar of 25%. LAK's and HSE06's were 12% off. In amorphous InGaZnO₄, ZnGa₂O₄ and ZnAl₂O₄, seven separations of O 1s from a metal's line, less the same in that metal's own oxide, were 92% (0.23 eV) off in r²SCAN, which misses that bar, though the sources themselves scatter by 0.1 to 0.3 eV. The shifts of metal–metal bonds in GaSe and InSe had the right sign and were 33% too small, but are too few for a test. No shift at a vacancy or a hydride was checked.", "series": "XPS shifts: added H atoms in amorphous In–Ga–Zn oxide (In:Ga:Zn = 1:1:2)", "cell": {"name": "cell 8, site 130", "atoms_with_no_defect": "In18 Ga18 Zn36 O90", "side_Å": 12.73, "film's_density_g/cm³": 5.67}, "charge": "+1", "hydrogen_is": "a hydroxyl", "atoms_within_4_Å_of_the_defect_or_described_below,_by_their_numbers_in_this_cell,_xyz_in_Å": "H 162: 0.00 0.00 0.00; O 99: 0.70 -0.58 0.33; Zn 52: 1.28 0.22 2.06; O 117: -2.18 -1.23 -0.02; O 88: -0.58 0.69 2.43; In 13: -0.59 -2.55 0.41; O 84: 1.04 0.49 -2.40; In 0: 2.27 -0.82 -1.29; O 86: 0.28 -2.38 -1.59; Zn 69: 1.38 2.26 -1.22; O 90: -1.67 0.75 -2.29; Zn 39: -1.03 2.33 1.52; Ga 32: -2.82 0.21 -0.99; In 15: -0.53 -0.91 -2.83; O 139: 0.37 3.03 0.44; O 155: -2.91 1.24 0.56; In 8: -2.57 -0.56 1.96; O 130: 3.14 1.21 -0.87; O 133: -1.35 -2.23 2.51; O 118: 2.93 -2.22 0.04; O 125: 2.99 1.14 2.05; O 78: 1.89 -1.23 3.19; O 152: 0.00 3.12 -2.41", "atoms": [{"line": "O 1s of atom 99", "is": "a hydroxyl's O", "neighbours_(and_how_many_O_each_metal_has)": "Zn at 1.99 Å (4 O), In at 2.27 Å (6 O), In at 2.36 Å (6 O); H at 0.967 Å", "from_the_defect_Å": 0.97, "in_the_perfect_film": "Zn at 1.89 Å (4 O), In at 2.12 Å (6 O), In at 2.13 Å (6 O)", "moved_from_there_Å": 0.07, "initial-state_shift_in_r²SCAN_eV": 0.97, "of_which_the_change_from_the_perfect_film_eV": 1.91, "shift_with_the_hole_eV": {"r²SCAN": 1.78, "LAK": 1.93, "HSE06": 1.81}}, {"line": "In 3d of atom 0", "is": "the most changed metal within 4 Å", "neighbours": "O at 2.05, 2.11, 2.17, 2.25, 2.27 and 2.55 Å; nearest metal Zn at 3.14 Å", "from_the_defect_Å": 2.74, "in_the_perfect_film": "O at 2.07, 2.12, 2.15, 2.22, 2.26 and 2.52 Å; nearest metal Zn at 3.12 Å", "moved_from_there_Å": 0.15, "initial-state_shift_in_r²SCAN_eV": 0.41, "of_which_the_change_from_the_perfect_film_eV": 0.45, "shift_with_the_hole_eV": {"r²SCAN": 0.42, "LAK": 0.43, "HSE06": 0.43}}], "other_atoms_within_4_Å": {"columns": "the atom (and its neighbours), its distance from the defect in Å, its initial-state shift in r²SCAN, and the change in that from the perfect film, in eV", "rows": ["Zn 52 (4 O) 2.43 -0.12 0.43", "O 117 (In2Ga) 2.50 0.01 0.23", "O 88 (InGaZn2) 2.59 0.47 0.23", "In 13 (6 O) 2.65 0.48 0.38", "O 84 (In3Zn) 2.66 -0.09 0.18", "O 86 (In3Zn) 2.87 0.40 0.23", "Zn 69 (5 O) 2.92 0.25 0.11", "O 90 (InGaZn2) 2.93 -0.33 0.06", "Zn 39 (4 O) 2.96 0.66 0.20", "Ga 32 (4 O) 3.00 0.01 0.09", "In 15 (5 O) 3.02 0.16 0.11", "O 139 (Zn4) 3.08 0.37 0.08", "O 155 (InGa2Zn) 3.22 0.80 0.03", "In 8 (6 O) 3.28 0.24 0.08", "O 130 (InGaZn2) 3.48 0.57 0.13", "O 133 (In2Zn2) 3.62 0.11 0.11", "O 118 (In2Ga) 3.68 0.26 0.26", "O 125 (InGaZn) 3.80 -0.02 0.08", "O 78 (In2Zn) 3.91 -0.15 0.11", "O 152 (Zn4) 3.94 -0.52 0.06"]}, "initial-state_shifts_in_r²SCAN_of_the_cell's_89_O_other_than_a_hydroxyl's": {"mean_change_from_the_perfect_film_of_the_13_within_4_Å_eV": 0.14, "greatest_eV": {"here": 0.81, "at_the_same_sites_in_the_perfect_film": 0.78}, "number_over_+0.8_eV": {"here": 1, "at_the_same_sites_in_the_perfect_film": 0}}, "rough_addition_to_the_shifts_beside_the_defect_if_it_were_alone,_with_no_background_or_free_carriers,_as_a_point_charge_in_the_film's_calculated_static_permittivity_eV": 0.23, "mean_seconds_for_one_hole_on_16_vCPUs,_with_the_last_two_starting_from_r²SCAN's_orbitals": {"the start in PBEsol": 258, "r²SCAN": 386, "LAK": 426, "HSE06": 2541}, "run_times": ["r²SCAN ground state, with core levels and field gradients, in VASP, 2 runs (162 to 163 atoms): 724 to 765 s each on 16 vCPUs (AMD EPYC).", "single points with a core hole in r²SCAN, then LAK, then HSE06, in VASP, 2 runs (163 atoms): 3,528 to 3,697 s each on 16 vCPUs (AMD EPYC).", "LAK ground state, with core levels and field gradients, in VASP (163 atoms): 1,578 s on 16 vCPUs (AMD EPYC).", "HSE06 ground state, with core levels and field gradients, in VASP (163 atoms): 2,439 s on 16 vCPUs (AMD EPYC)."]}